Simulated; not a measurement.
{"formula": "Zr3Fe2Cu2P4", "space_group": "P-3m1", "property": "orbital make-up of the electronic states", "method": {"name": "r²SCAN, with Löwdin's projections of the states", "program": "our DFT code", "known_error": "In our tests on 61 crystals, our DFT code and VASP agreed within 0.05 eV on a centre and 1 point on a share nine times in ten, but another choice of orbitals often changes a share by 10 to 60% of itself, and typically moves a centre by 0.1 eV, or by 0.3 for an early metal's d and 0.7 for a metal's p."}, "notes": ["Our DFT code projects the states on free atoms' orbitals, made orthogonal by Löwdin's method, and our own script averages over energy, so counts and shares are approximate.", "A shell's centre is the mean energy of the middle 80% of its filled states, over all its element's atoms, and its marks are the means around their 10% and 90% points. Its count includes its share of the bonds, so a formally empty shell has one too.", "Energies are from the Fermi level, and states are counted down to −12 eV, or −17 for Zr 4d and P 3p. A shell may have gaps between its marks, so its centre is a mean and needn't be a level. Weight in a distant band can pull a mark far out, and the centre too.", "Densities of states are of both spins, and are converged to about 5%, except beside narrow peaks and in dips. Those at the Fermi level are averaged over about 0.1 eV, so beside a steep edge they take in its tail.", "The rest of the states lies in shells that aren't named, such as most elements' outer s, or in no orbital, as between the atoms. Most metals' empty p shells aren't projected on, so their neighbours' counts and shares take in part of that weight.", "The remaining notes are on the crystal's structure and ground state.", "r²SCAN puts the magnetic metals Cr, Fe and Co too low in energy beside many of their compounds, so one that has been made can seem unstable, most of all where that element is among its competing phases.", "r²SCAN can give a metal moments that are too large, or that the real one lacks, and can choose the wrong order."], "caution": "The crystal's structure or ground state is in some doubt; see the notes after the results.", "structure": {"cell": {"a": 3.779, "c": 13.325}, "sites": [["Zr", "1a", 0, 0, 0], ["Zr", "2c", 0, 0, 0.2778], ["Fe", "2d", "1/3", "2/3", 0.4349], ["Cu", "2d", "1/3", "2/3", 0.8627], ["P", "2d", "1/3", "2/3", 0.1368], ["P", "2d", "1/3", "2/3", 0.6057]], "relaxed_in": "r²SCAN", "starting_structure": "a calculated one from the Alexandria database"}, "values": {"filled_shells": {"Zr 4d": {"electrons_per_atom": 3.3, "centre_eV": -3.14, "lower_mark_eV": -8.1, "upper_mark_eV": -0.7}, "Fe 3d": {"electrons_per_atom": 6.9, "centre_eV": -2.64, "lower_mark_eV": -5.1, "upper_mark_eV": -0.8}, "Cu 3d": {"electrons_per_atom": 9.5, "centre_eV": -4.85, "lower_mark_eV": -6.3, "upper_mark_eV": -3.3}, "P 3p": {"electrons_per_atom": 3.9, "centre_eV": -5.01, "lower_mark_eV": -7.1, "upper_mark_eV": -2.5}}, "states_at_the_fermi_level_per_eV_per_atom": 0.37, "mean_states_per_eV_per_atom_in_ranges_from_the_fermi_level": {"−1.5 to 0 eV": 0.46, "−0.3 to 0 eV": 0.28, "0 to 0.3 eV": 0.49, "0 to 1.5 eV": 0.57}, "shares_at_the_fermi_level_percent": {"Fe 3d": 42, "Zr 4d": 39, "P 3p": 6, "Cu 3d": 3, "the rest": 10}, "states_at_the_fermi_level_per_eV_per_atom_of_its_element": {"Zr 4d": 0.52, "Fe 3d": 0.85, "Cu 3d": 0.059, "P 3p": 0.066}}, "ground_state": {"method": "r²SCAN", "program": "our DFT code", "energy_above_hull_meV_per_atom": 71, "magnetic_order": "antiferromagnetic"}, "notes_on_the_results": {"notes": ["Within 1.5 eV of the Fermi level the density of states, per eV and atom and averaged over about 0.1 eV, is highest (0.74) at +1.45 eV. Within 1.5 eV of the Fermi level it is lowest (0.26) at −0.15 eV.", "The remaining notes are on the crystal's structure and ground state.", "In its magnetic order, a distortion shifts atoms by up to 0.01 Å, which is averaged out in the structure that is given."]}, "run_times": {"this_property": ["Our DFT code, r²SCAN single point with density of states (22 atoms, 600 k-points, 3,564-point k-mesh for the density of states, spin-polarised): 7.5 min on 16 vCPUs (AMD EPYC)."]}}